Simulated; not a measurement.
{"film": "amorphous In–Ge oxide (In:Ge = 5:1)", "defect": "an oxygen vacancy", "method": "Plane-wave PAW DFT in our DFT code, at the one k-point (¼, ¼, ¼) and at the film's own fixed lattice. r²SCAN found the structures, with the middle of a smooth cutoff at 330 eV in the searches and then at 540 eV. HSE06, DD-PBE0 and HISS are single points at those structures, at 510 eV. DD-PBE0 has 1/ε∞ = 0.26 of exact exchange, by the film's calculated ε∞, and HISS is a double range-separated hybrid. An even number of electrons was relaxed without spin, and then tested for a lower magnetic state in r²SCAN, but in the hybrids only at saddles with a narrow gap. \"HSE06, relaxed\" is no single point, but has each structure converged again in HSE06. At each charge DFT relaxed starting structures about the site, and for a full shell that stayed there a learned potential proposed more. The lowest form at the site was taken, which needn't be the lowest in the cell. Where hops were searched, it then settled, step by step, into any lower minimum that it reaches with its electrons kept, either over less than 0.2 eV or, if that minimum is no hop away, by a way no higher than its lowest hop. Values are for the settled form unless they say otherwise. A vacancy lies at that O site of the perfect film which is left over when all O are matched to those by the least movement, so it can move while trapped electrons stay on some of the same metals. An ionised one often settles at another site, and its main level then includes that move. Annealing, which wasn't done, would let an ionised one find lower sites and the glass close up further about it, and so raise its levels. Where no other start held two electrons, some moved metals or an O by 1 to 3 Å to make room for them, and how fast such a form arises is unknown. A formation energy has the Fermi level at the conduction edge, counts O from ½O₂ and H from ½H₂ at rest, and has Kumagai and Oba's correction for a charge's images. A level (q/q′) is the Fermi level at which those charges tie. Levels are counted from the same method's conduction edge in the perfect cell, with its atoms at rest, so a negative one is in the gap and a positive one in the band. A hop moves an O or H by over 1.5 Å to another site, or changes what an H is bonded to. It keeps any trapped electrons at every minimum and saddle on its way, and in r²SCAN has a barrier back of at least 0.15 eV. Its barrier is r²SCAN's highest saddle over the start, with no zero-point energy or correction for images. Where it has several, those within 0.1 eV of that one were tested too, and some lower ones, as where its prefactor is large. Its rate adds the waiting time over any of them that lengthens the wait by a quarter or more in some method. An untested one may still be the slowest. A rate is along that one way, and counts no time in any minimum but the start. A hop's end may fall further. A single hop may be undone, so these aren't the activation energies of diffusion. Rates are from harmonic transition-state theory with quantum modes and no thermal expansion, times Skodje and Truhlar's tunnelling factor for a parabolic barrier. A prefactor is one saddle's rate divided by exp(−barrier/kT), so it includes the zero-point energy, which the barrier leaves out. Every method's rate has r²SCAN's prefactor, in which any other mode within 15 cm⁻¹ of zero counts as 15. A site that has no such form, as one that traps nothing, has no value. A hop is a site's lowest of its sort in r²SCAN, even where the defect would sooner ionise. A site has no value where none of that sort was converged, and may have none where its search suggests a lower one, so those that have one needn't be typical. Nor has it one in a method in which the hop is shallow, with a filled level at its start or a counted saddle over the conduction edge or within 0.3 eV of it. Two sites of a cell that give the same values, as where they lead to one form, count once. Each quantity is over the sites that have it in all the methods shown, and a method that lacks over a fifth of its sites isn't shown. Sites are grouped by the metals about the vacant site, the hydroxyl's O or the hydride, and for a level about the O that was taken out.", "film's_making": "The film is modelled by 6 cubic and periodic cells of 155 atoms, with no surface and no hydrogen of their own. They're fully oxidised (In at +3, Ge at +4), so no cation dopes them, and they have no carriers. A learned potential cooled each from a melt, at 30 K/ps from 1,900 to 700 K, at no pressure. Its cations began mixed at random, and cells so small can't show whether they would separate. 1 more of this film's cells was dropped for beginning to crystallise. r²SCAN relaxed the cells to zero pressure, though a cube keeps a shear stress, mostly of 1 to 2 GPa, and aged them: it put a vacancy (neutral, and +2) or a proton at each O, or a hydride beside each metal atom, relaxed, undid that and relaxed again, and kept forms that were over 0.04 eV lower with no O–O or metal–metal bond. A wider search can still find lower ones. A sputtered or ALD film isn't made so, and its structure may differ.", "known_errors": {"levels": "A random sample of defects was repeated, across some tens of amorphous oxides of In or Sn with various other cations. At the same structures, 34 r²SCAN levels differed in VASP by 0.03 eV, and 70 formation energies by 0.05 (root mean squares; 2 and 4% of the gap). From each method's conduction edge, 136 levels lay on average 0.53 eV higher in r²SCAN than in the RPA with G₀W₀'s edge, and 0.38 higher in HSE06 (20 and 14% of G₀W₀'s gap). DD-PBE0's and HISS's differed from the RPA's by 2 and 4% of it (root mean squares), though their gaps are 19 and 23% wider. None of those was a one-electron level, or that of a hydroxyl's own search. The following tests are of the same methods in amorphous In–Ga–Zn oxides, and not in this film. At 34 sites r²SCAN's search was repeated with twice the effort and another seed. Of their 60 forms, 49 kept their energy within 0.05 eV. Seven came out lower, by up to 0.4 eV (about 30% of r²SCAN's gap), and four higher, by up to 0.75. Forms in five compositions were relaxed again in cells eight times as large, in r²SCAN at the lower cutoff and with no new search. Some bare vacancies then gave their electrons to the band, and fell by 0.4 to 1.5 eV (30% of r²SCAN's gap or more), so the small cell can hold forms that a film wouldn't. They were all three neutral ones whose filled level lay within 0.3 eV of the conduction edge, three of 13 from there to 0.7, and seven of nine at +1 within 0.6, but none of 13 deeper forms. With electrons kept at the defect, 39 levels moved by 0.05 eV (root mean square; 4% of that gap), and 81 formation energies by 0.06, but 20 others, in which more than five atoms move over 0.5 Å, by 0.18 (15%). Where the ionised vacancy barely stays at its site, how far it settles depends on the search. ", "hops": "A random sample of defects was repeated, across some tens of amorphous oxides of In or Sn with various other cations. At the same structures, 55 r²SCAN barriers differed in VASP by 0.04 eV (root mean square; 5% of their mean). Against the RPA at the same structures, 227 barriers differed by 14% of their mean in r²SCAN, 8% in HSE06, 7% in DD-PBE0 and 18% in HISS (root mean squares). On average r²SCAN's were 7% lower, and HISS's 7% higher. The following tests are of the same methods in amorphous In–Ga–Zn oxides, and not in this film. At 34 sites r²SCAN's search was repeated with twice the effort and another seed. Of their 50 lowest barriers, 37 stayed within 0.05 eV. The rest moved by a median of 24%, and three several-fold, mostly as the defect began in another form. At the full cutoff and with opposite finite differences, 12 hops' r²SCAN prefactors moved by 0.08 of a decade (root mean square; 20%), but the harmonic approximation itself wasn't tested. Converged again in cells eight times as large, in r²SCAN at the lower cutoff, 61 barriers moved by 0.10 eV (root mean square; 12% of their mean), and most where the defect rearranges the film widely. Nine more had saddles whose filled level lay over r²SCAN's conduction edge or within 0.3 eV of it, and at least four of those ionised. Even with their electrons kept at the defect, the nine fell by 25% on average (17% in HSE06 at those structures), and two by over 75%. "}, "lab_check": {"levels": "Nothing that this method gives for defects in this film has been checked against measurements. Against six measured amorphous oxides with Sn or Mg, HSE06's gaps were on average 31% too narrow, and HISS's and DD-PBE0's 12 and 15% off (root mean squares). What follows is of the same method in oxides of In, Ga and Zn alone. We found no measured thermodynamic level or formation energy of this defect in an amorphous film, so those and their trends with composition are unchecked. In crystalline ZnO, each method makes the vacancy deep, with no stable +1 charge, as is observed. Its filled level's depth there was 32% (1.0 eV) less than its absorption peak's energy in HSE06, which misses our bar of 0.8 eV, and 9 to 11% less in DD-PBE0 and HISS. With no bar set, 53 neutral vacancies' filled levels in amorphous InGaZnO₄ were compared with the mean optical depths of states in two sorts of transistor, which were put down to vacancies only by comparison with DFT. On average HSE06's were 17 and 31% too shallow, DD-PBE0's 36 and 13% too deep, and HISS's within 15%. HSE06's gap of amorphous InGaZnO₄ is 21% under measured ones, and DD-PBE0's and HISS's are 8 to 9% over.", "hops": "Nothing that this method gives for defects in this film has been checked against measurements. Against six measured amorphous oxides with Sn or Mg, HSE06's gaps were on average 31% too narrow, and HISS's and DD-PBE0's 12 and 15% off (root mean squares). What follows is of the same method in oxides of In, Ga and Zn alone. We found no measured barrier or rate that is known to be this defect's, so these values are unchecked. Models of films' anneals and transistors' drift that were built on like calculations have missed their tests against measurements."}, "density_g/cm³": 6.45, "sites": "24 in 6 cells, each chosen at random, apart from its cell's others", "of_which_are_in_a_lower_form_of_their_cell,_to_which_the_defect_led,_and_needn't_be_typical": 3, "the level (+2/0) from the conduction edge, in eV": {"sites": 21, "note": "It leaves out the 1 at which r²SCAN traps nothing, which probably lowers it. At 1 of the film's sites the form at charge 0 lies over 1 eV above another trap that its search found, and such sites raise the mean. At 6 of those 21 sites it rests on a form that is shallow in r²SCAN, with a filled level over the conduction edge or within 0.3 eV of it, and half or more of such forms ionised in a larger cell of an In–Ga–Zn oxide."}, "the level (+2/0) from the conduction edge once each charge has made the most downhill of its lowest few hops, if any, in eV": {"sites": 20, "note": "It leaves out the 1 at which r²SCAN traps nothing, which probably lowers it. At 1 of the film's sites the form at charge 0 lies over 1 eV above another trap that its search found, and such sites raise the mean. At 6 of those 20 sites it rests on a form that is shallow in r²SCAN, with a filled level over the conduction edge or within 0.3 eV of it, and half or more of such forms ionised in a larger cell of an In–Ga–Zn oxide."}, "the level (+2/0) from the conduction edge with both charges at the chosen site, before any settling elsewhere, in eV": {"sites": 19, "note": "It leaves out the 1 at which r²SCAN traps nothing, which probably lowers it. At 1 of the film's sites the form at charge 0 lies over 1 eV above another trap that its search found, and such sites raise the mean. At 4 of those 19 sites it rests on a form that is shallow in r²SCAN, with a filled level over the conduction edge or within 0.3 eV of it, and half or more of such forms ionised in a larger cell of an In–Ga–Zn oxide."}, "the trapped electrons' Kohn–Sham level, where it's the highest filled one, at charge 0, from the conduction edge, in eV": {"sites": 21, "note": "It leaves out any site whose level is buried in the valence band in one of these methods, and so may be too shallow. At 6 of those 21 sites it rests on a form that is shallow in r²SCAN, with a filled level over the conduction edge or within 0.3 eV of it, and half or more of such forms ionised in a larger cell of an In–Ga–Zn oxide."}, "the barrier of the lowest hop found at charge +2 (the vacancy moves), in eV": {"sites": 21}, "log10 of the rate per second of the lowest hop found at charge +2 (the vacancy moves), at 100 °C": {"sites": 20, "note": "At 1 of the 24 sites the hop is too fast for the theory in some method, and the mean takes its formula's rate all the same, up to kT/h."}, "log10 of the rate per second of the lowest hop found at charge +2 (the vacancy moves), at 250 °C": {"sites": 20, "note": "At 1 of the 24 sites the hop is too fast for the theory in some method, and the mean takes its formula's rate all the same, up to kT/h."}, "log10 of the rate per second of the lowest hop found at charge +2 (the vacancy moves), at 400 °C": {"sites": 20, "note": "At 1 of the 24 sites the hop is too fast for the theory in some method, and the mean takes its formula's rate all the same, up to kT/h."}, "the barrier of the lowest hop found at charge 0 (the vacancy moves), in eV": {"sites": 10, "note": "In r²SCAN the defect would probably ionise first at 10 of them, and the hop is shallow at 10 of them, where a larger cell would probably lower its barrier."}, "log10 of the rate per second of the lowest hop found at charge 0 (the vacancy moves), at 100 °C": {"sites": 10}, "log10 of the rate per second of the lowest hop found at charge 0 (the vacancy moves), at 250 °C": {"sites": 10}, "log10 of the rate per second of the lowest hop found at charge 0 (the vacancy moves), at 400 °C": {"sites": 10}}